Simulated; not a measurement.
{"formula": "LaCu2Zn", "space_group": "Pnma", "property": "plasma frequency and Fermi velocity", "method": {"name": "r²SCAN", "program": "The DFT code and BoltzTraP2 26.3.1", "known_error": "In our tests on 28 metals, its plasma frequencies missed the measured ones by 13% in the median and were mostly too high, most of all in the magnets Fe and FeSn, at 1.7 and 2.6 times the measured."}, "notes": ["BoltzTraP2 interpolated the bands from 2128 irreducible k-points. The sums over the Fermi surface are at 300 K, without spin–orbit coupling. The plasma frequency is Drude's, unscreened. All electrons are taken to have one mean free path λ, which isn't calculated. Correlations that make electrons heavier are left out."], "caution": "The crystal's structure or ground state is in some doubt; see the notes after the results.", "values": {"plasma_frequency_eV": 3.88, "rms_fermi_velocity_1e5_m_per_s": 4.74, "resistivity_times_mean_free_path_1e-16_ohm_m2": 16.5, "lowest_plasma_frequency_eV": 2.92, "highest_plasma_frequency_eV": 4.63, "resistivity_times_mean_free_path_along_best_axis_1e-16_ohm_m2": 12.1, "resistivity_times_mean_free_path_along_worst_axis_1e-16_ohm_m2": 27.4}, "structure": {"cell": {"a": 7.032, "b": 4.222, "c": 9.883}, "sites": [["La", "4c", 0.2304, 0.25, 0.1855], ["Cu", "4c", 0.0679, 0.25, 0.9015], ["Cu", "4c", 0.2557, 0.25, 0.4702], ["Zn", "4c", 0.4413, 0.25, 0.9032]], "relaxed_in": "r²SCAN", "starting_structure": "a calculated one from the Alexandria database"}, "ground_state": {"method": "r²SCAN", "program": "dft", "energy_above_hull_meV_per_atom": 23, "magnetic_order": "none"}, "notes_on_the_results": {"notes": ["The plasma frequency is 4.63 eV along b, 3.91 along a and 2.92 along c, with a root mean square of 3.88. On their own k-mesh, these sums have 0.47 states per eV and atom at the Fermi level.", "The resistivity times λ is 12.1 × 10⁻¹⁶ Ω m² along b, 15.9 along a and 27.4 along c, with a harmonic mean of 16.5.", "The remaining notes are on the crystal's structure and ground state.", "Another structure of this formula, one built by analogy with a form of LaMgCu₂, in space group P6_3/mmc, lies 6 meV per atom below the crystal."]}, "run_times": {"this_property": ["r²SCAN single point with band energies, 12 runs (16 atoms, 168 k-points): from 27 s (bands at 709 k-points) to 1.7 min (bands at 320 k-points) on 16 vCPUs, summing to 13 min.", "BoltzTraP2, band interpolation and Boltzmann transport, 5 runs (16 atoms, 10 bands): from 3 s (60 irreducible k-points) to 24 s (2,128 irreducible k-points) on 4 vCPUs (AMD EPYC), summing to 44 s.", "Together these used 3.6 vCPU-hours."]}}